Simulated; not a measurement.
{"step": "Ta(CH3O)5(NH)* → Ta(CH3O)4(NH)* + CH3O*", "face": "ε-TaN(10-11)", "about": "Part of a network of reactions for the thermal atomic layer deposition of TaN on itself. The slab was cut from the crystal at rev-vdW-DF2's lattice (a = 5.210, c = 2.913 Å), and is 9.2 Å thick, with its lowest 58% of atoms held and N outermost. In rev-vdW-DF2 it had the lowest surface energy of 12 endings with the film's own formula, of 4 low-index faces that aren't polar, each in its smallest cell. In rev-vdW-DF2's tests of this slab with Cl, CO and an adatom, a finer k-mesh than the energies' moved an energy of adsorption by up to 0.02 eV (0.7%), a wider cell (where the site was the same) by 0.006 eV (0.3%), and more held layers by 0.03 eV (1.1%), where the percentages are of those energies' mean size. Vibrations are taken on a rigid slab, so by the reduced mass the stretch of a bond to one of its N, other than H's, can be a quarter or more too low. The film is taken to be this form of the crystal, though it may grow in another, or be amorphous.", "method": "Plane-wave PAW DFT in our DFT code. rev-vdW-DF2 made the structures and vibrations, from starts that learned potentials proposed, and r²SCAN+rVV10, optB88-vdW and RPBE are single points on those structures. optB88-vdW is close kin to rev-vdW-DF2, so their agreement shows little, and RPBE has no dispersion, so it binds large fragments too weakly. A star marks what is adsorbed. Each fragment is alone in its cell on a clean face, where a film that grows is crowded and rough. Energies are electronic, with no zero-point energy unless they say so. The slab is Ta84N84, with its lowest 98 atoms held, in a cell of 1.96 nm² by 27.5 Å, with a dipole correction. Its k-mesh is 2×2 shifted for structures and 2×2 shifted for energies, which are extrapolated from a Gaussian smearing of 0.2 eV. Each energy had a search for lower electronic states. rev-vdW-DF2's also tested for a magnet, and the other methods have spin only where it found one. Wavenumbers are with the slab held still, so by the reduced mass the stretch of a bond to one of its atoms is too low, by up to about half where that atom is much the lighter. Reactants and products are each at their lowest found, and apart, from runs that aren't among those timed here. Atoms count as bonded within 1.22 times the sum of their covalent radii plus 0.1 Å, and hollows of different stacking aren't told apart.", "search": "The learned potential PET-MAD began 18 scans and 40 guesses with the bonds half made, and refined the lowest, which it also tried at 24 other places. Another learned potential climbed from 32 copies of the lowest tops. DFT tried 4 of the lowest paths, and a lower one may exist. Moves between sites and conformers are taken to be faster than the step. One calculator jumped between all these structures, which is the likely cause of any warning on its trajectory's energy.", "known_errors": ["Against 15 barriers of small molecules on Ru, Rh, Ir and NiAl, derived from measurements (three are those of functionals that match molecular beams, one of them RPBE), the mean absolute error was 0.41 eV (46% of the mean size) in rev-vdW-DF2, 0.50 (55%) in r²SCAN+rVV10, 0.35 (39%) in optB88-vdW and 0.16 (18%) in RPBE. On average rev-vdW-DF2 put the 7 from the gas 0.56 eV (77%) too low, the 5 splittings on the surface 0.29 eV (31%) too low and the 3 recombinations 0.28 eV (22%) too high. In rev-vdW-DF2, 29 differences between them of over 0.2 eV (0.87 on average) were 58% off, and 86% had the right sign. So rev-vdW-DF2 missed our pass mark (0.2 eV and 25%, with differences under 50% off and 85% right in sign). RPBE met it. Trends between faces are barely tested. No measured case had a halogen, a precursor or a large ligand, or was on Mo or a silicide.", "In all 26 whole reactions that were checked against tabulated enthalpies (of metal halides, carbonyls and RuO₄), all four methods put the way from the gaseous precursor to the film too far uphill, by a mean 1.6 to 1.9 eV a molecule (47% to 57% of the mean size). Their spread doesn't show this error, and how it's shared among the steps is unknown.", "A random 162 steps were searched again on PET-MAD alone, about three times as hard and from another seed. In rev-vdW-DF2 its top was over 0.1 eV lower (about 14% of a typical barrier) in 24, and that much higher in 11. Only 10 of the lower ones were converged saddles that lead to the products, and those were at most 0.5 eV lower.", "As a test of the program alone, VASP made r²SCAN+rVV10 single points on the same structures for 1099 steps of smaller fragments without spin. Its barriers differed from our DFT code's by a mean 0.004 eV (0.6% of their mean size), and by at most 0.03."], "outcome": "The top is a saddle that was converged on DFT's forces, with a negative curvature along its mode. DFT relaxations from its two sides gave the structures before and after it. Those could stop at 0.05 eV/Å, so either may be a shelf and no true minimum.", "top_above_the_reactants_eV": {"rev-vdW-DF2": 0.1, "r²SCAN+rVV10": 0.09, "optB88-vdW": 0.09, "RPBE": 0.02, "range": "0.08 eV, of values near zero (0.01 eV without RPBE)"}, "reaction_energy_eV": {"rev-vdW-DF2": -1.38, "r²SCAN+rVV10": -1.38, "optB88-vdW": -1.31, "RPBE": -1.12, "range": "0.26 eV, 20% of their mean size (0.07 eV without RPBE)", "signs": "agree"}, "rates": {"about": "By transition-state theory, at kT/h over the highest in free energy of the top and the two sides, with no tunnelling, diffusion or count of equivalent paths. Where two fragments meet, a constant is per site, and is to be multiplied by both coverages. The adsorbate's atoms vibrate harmonically on a rigid slab, with imaginary modes and those under 50 cm⁻¹ raised to that, which understates the entropy of what is loosely bound.", "°C": [200, 300, 400], "forward": {"rev-vdW-DF2_zero_point_change_to_the_top_eV": -0.01, "rev-vdW-DF2_prefactor_over_the_top_at_300_°C_per_s": "3.6e+12", "log10_rate_constant_per_s": {"rev-vdW-DF2": [11.6, 11.8, 11.9], "r²SCAN+rVV10": [11.6, 11.8, 11.9], "optB88-vdW": [11.7, 11.9, 12.0], "RPBE": [12.4, 12.5, 12.5], "range": [0.8, 0.7, 0.6], "range_without_RPBE": [0.1, 0.1, 0.1]}}, "backward": {"rev-vdW-DF2_zero_point_change_to_the_top_eV": 0.03, "rev-vdW-DF2_prefactor_over_the_top_at_300_°C_per_s": "4.9e+12", "log10_rate_constant_per_s": {"rev-vdW-DF2": [-3.3, -0.6, 1.4], "r²SCAN+rVV10": [-3.3, -0.5, 1.4], "optB88-vdW": [-2.5, 0.1, 2.0], "RPBE": [0.2, 2.3, 3.9], "range": [3.5, 2.9, 2.5], "range_without_RPBE": [0.8, 0.7, 0.6]}}}, "in_rev-vdW-DF2": {"apart": {"Ta(CH3O)5(NH)*": "Ta to 4 Ta; O to 1 Ta (×3); N to 2 Ta", "Ta(CH3O)4(NH)*": "Ta to 2 N and 4 Ta; O to 1 Ta (×3); N to 2 Ta", "CH3O*": "O to 2 Ta"}, "along_the_path": {"before": {"eV_against_the_top_on_the_structures_mesh": -0.03, "parting_Ta1–O6_Å": 2.28, "bonded": "Ta to 4 Ta; O to 1 Ta (×3); N to 2 Ta"}, "top": {"eV_against_the_top_on_the_structures_mesh": 0.0, "parting_Ta1–O6_Å": 2.59, "bonded": "Ta to 4 Ta; O to 1 Ta (×3); N to 2 Ta"}, "after": {"eV_against_the_top_on_the_structures_mesh": -0.52, "parting_Ta1–O6_Å": 3.75, "bonded": "Ta to 1 N and 3 Ta; O to 1 Ta (×3); N to 2 Ta"}}, "at_the_top": {"bonds_to_the_slab_Å": {"Ta1–Ta(s)": [3.27, 3.33, 3.36, 3.59], "O6–Ta(s)": [2.04], "O11–Ta(s)": [2.1], "O21–Ta(s)": [2.14], "N27–Ta(s)": [2.11, 2.19]}, "own_bonds_Å": {"Ta1–O6": 2.59, "C2–O6": 1.42, "Ta1–O11": 2.13, "C7–O11": 1.44, "Ta1–O16": 1.9, "C12–O16": 1.41, "Ta1–O21": 2.07, "C17–O21": 1.44, "Ta1–O26": 1.93, "C22–O26": 1.42, "Ta1–N27": 2.04}, "bader_charge_e": -1.45, "bader_charges_e": {"Ta1": 2.56, "C2": 0.48, "O6": -1.14, "C7": 0.45, "O11": -1.16, "C12": 0.54, "O16": -1.11, "C17": 0.47, "O21": -1.16, "C22": 0.52, "O26": -1.1, "N27": -1.4}, "work_function_eV": {"clean": 4.27, "with_it": 3.63}, "d_band_centre_of_the_bonded_atoms_when_clean_eV": 0.9, "largest_move_of_a_slab_atom_Å": 0.2, "wavenumbers_cm-1": "64i 54 61 74 79 91 106 112 117 122 125 132 146 148 166 190 196 207 220 232 238 256 281 298 309 323 345 355 433 444 473 492 509 523 532 635 703 977 992 996 1026 1058 1109 1123 1124 1126 1128 1130 1137 1138 1143 1143 1157 1397 1400 1413 1414 1418 1419 1422 1428 1429 1433 1436 1440 1446 1449 1455 2895 2898 2904 2906 2919 2958 2961 2962 2976 2980 2991 2994 2996 3014 3037 3292", "structure_Å": "Ta1 0.00 0.00 1.84; C2 -3.49 0.92 2.11; H3 -4.10 0.16 1.59; H4 -4.08 1.85 2.18; H5 -3.26 0.56 3.12; O6 -2.27 1.17 1.42; C7 1.22 -2.81 2.43; H8 0.98 -2.50 3.45; H9 2.20 -3.32 2.41; H10 0.45 -3.49 2.05; O11 1.33 -1.64 1.59; C12 2.85 0.65 3.06; H13 3.02 0.82 4.13; H14 3.23 -0.34 2.76; H15 3.40 1.42 2.48; O16 1.48 0.74 2.78; C17 -2.04 -2.37 2.34; H18 -3.06 -1.99 2.45; H19 -2.06 -3.40 1.95; H20 -1.53 -2.35 3.32; O21 -1.31 -1.54 1.42; C22 -0.85 0.84 4.63; H23 -1.39 1.78 4.41; H24 0.20 1.08 4.86; H25 -1.32 0.37 5.50; O26 -0.93 -0.05 3.53; N27 -0.03 1.63 0.62; H28 0.40 2.42 1.11; Ta(s) 0.88 1.10 -1.21; Ta(s) -1.60 -1.32 -0.69; Ta(s) -1.92 2.07 -0.38; Ta(s) 1.75 -1.64 -0.47"}}, "notes": ["Whatever has over nine atoms other than H is in a wider cell than the rest. Each energy is taken against its own cell's clean slab."], "run_times": ["a search for a fragment's poses with the learned potential PET-MAD (196 atoms): 5,079 s on 16 vCPUs (Intel Xeon).", "a search for a step's saddles with the learned potential PET-MAD (196 atoms): 2,524 s on 16 vCPUs (AMD EPYC).", "rev-vdW-DF2 search for a saddle and its ends in our DFT code, with the learned potential PET-MAD choosing the steps, 2 runs (196 atoms): 4,207 to 19,153 s each on 16 vCPUs (Intel Xeon).", "rev-vdW-DF2 relaxation of a slab in our DFT code (168 atoms): 202 s on 16 vCPUs (Intel Xeon).", "a run of our DFT code that needed more memory, 2 runs (168 to 196 atoms): 312 to 1,279 s each on 16 vCPUs (AMD EPYC, Intel Xeon).", "rev-vdW-DF2 single point on a slab in our DFT code, with a search for lower electronic states, 2 runs (168 to 196 atoms): 883 to 890 s each on 32 vCPUs (AMD EPYC).", "r²SCAN+rVV10 single point on a slab in our DFT code, with a search for lower electronic states, 2 runs (168 to 196 atoms): 1,000 to 1,771 s each on 16 vCPUs (Intel Xeon).", "optB88-vdW single point on a slab in our DFT code, with a search for lower electronic states, 2 runs (168 to 196 atoms): 223 to 496 s each on 16 vCPUs (AMD EPYC, Intel Xeon).", "RPBE single point on a slab in our DFT code, with a search for lower electronic states, 2 runs (168 to 196 atoms): 431 to 442 s each on 16 vCPUs (Intel Xeon).", "rev-vdW-DF2 single point on a slab in our DFT code, with a search for lower electronic states (168 atoms): 192 s on 16 vCPUs (AMD EPYC).", "searches for saddles and their ends with a learned potential, and not DFT (196 atoms): 56 s on one shared H100.", "rev-vdW-DF2 force constants of an adsorbate by finite differences in our DFT code, 5 runs (196 atoms): 7,780 to 16,448 s each on 16 vCPUs (Intel Xeon)."]}